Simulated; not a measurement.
{"formula": "C2H6MnO6P2", "space_group": "P-1", "property": "Bader charges", "method": {"name": "r²SCAN+rVV10, with Bader's analysis of the density", "program": "our DFT code", "known_error": "In our tests on over 100 crystals, our DFT code's and VASP's mean charges of an element differed by 0.01 e in the median, and by about 0.3 e at most, in perchlorates, where our DFT code's match a calculation with all the electrons."}, "notes": ["Sites are numbered by element in the order of the structure's list, and are given only where an element's atoms differ by 0.05 e or more.", "A Bader charge is not an oxidation state: in a salt it's usually smaller, and in an alloy it also counts how the atoms share the space.", "Our own script averages the atoms' charges, and gives any maximum of the density on a bond between two like atoms of a non-metal or metalloid to those atoms.", "The remaining notes are on the crystal's structure and ground state.", "Without a U, the gap in r²SCAN+rVV10 of a compound with moments on an open d shell can be several times too narrow.", "r²SCAN+rVV10 can choose the wrong magnetic order, or give one to a crystal that really has none."], "caution": "The crystal's structure or ground state is in some doubt; see the notes after the results.", "structure": {"cell": {"a": 5.456, "b": 7.652, "c": 8.038, "alpha": 83.28, "beta": 75.62, "gamma": 80.56}, "sites": [["Mn", "2i", 0.2024, 0.2969, 0.4927], ["H", "2i", 0.0278, 0.8511, 0.7262], ["H", "2i", 0.1822, 0.3319, 0.9415], ["H", "2i", 0.2572, 0.4998, 0.0473], ["H", "2i", 0.2164, 0.9824, 0.0215], ["H", "2i", 0.2905, 0.6396, 0.3231], ["H", "2i", 0.4647, 0.8053, -0.0035], ["C", "2i", 0.1426, 0.4737, 0.9612], ["C", "2i", 0.4061, 0.9367, 0.0457], ["P", "2i", 0.2437, 0.588, 0.7525], ["P", "2i", 0.3664, 0.9111, 0.2758], ["O", "2i", 0.0916, 0.537, 0.6347], ["O", "2i", 0.1756, 0.7924, 0.7757], ["O", "2i", 0.1836, 0.7603, 0.333], ["O", "2i", 0.2145, 0.0809, 0.3486], ["O", "2i", 0.3854, 0.1563, 0.6745], ["O", "2i", 0.4667, 0.4503, 0.3085]], "relaxed_in": "r²SCAN+rVV10", "starting_structure": "a measured one from the Crystallography Open Database"}, "values": {"mean_charges_e": {"Mn": 1.61, "H": 0.26, "C": -0.68, "P": 3.66, "O": -1.52}, "charges_of_unlike_sites_e": {"H1": 0.66, "H2": 0.06, "H3": 0.06, "H4": 0.06, "H5": 0.66, "H6": 0.05, "O1": -1.56, "O2": -1.47, "O3": -1.47, "O4": -1.54, "O5": -1.55, "O6": -1.55}, "mean_basin_volumes_Å3": {"Mn": 10.3, "H": 4.5, "C": 10.3, "P": 3.4, "O": 15.8}}, "ground_state": {"method": "r²SCAN+rVV10", "program": "our DFT code", "energy_above_hull_meV_per_atom": 34, "magnetic_order": "ferromagnetic", "kind_of_order_is_decided_in_this_method": false}, "notes_on_the_results": {"notes": ["The remaining notes are on the crystal's structure and ground state.", "The magnetic order is undecided, since the lowest states are too close to rank with confidence.", "The gap depends on the order: in r²SCAN+rVV10 and on the same k-points, another state, with opposed spins and no net moment, has a gap that is 0.14 eV wider."]}, "run_times": {"this_property": ["Our DFT code, r²SCAN+rVV10 single point with Bader charges (34 atoms, 144 k-points, spin-polarised): 59 s on 16 vCPUs (AMD EPYC)."]}}